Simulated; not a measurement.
{"step": "CHC* → CH* + C*", "face": "Ti₅Si₃(0001)", "about": "Part of a network of reactions for the thermal atomic layer deposition of Ti5Si3 on itself. The slab was cut from the crystal at rev-vdW-DF2's lattice (a = 7.444, c = 5.105 Å), and is 7.7 Å thick, with its lowest 53% of atoms held and Si and Ti outermost. In rev-vdW-DF2 it had the lowest surface energy of 13 endings of 3 low-index faces that aren't polar, each in its smallest cell, at chemical potentials midway between those of the film's equilibria with its two neighbouring solids. It's a magnet in rev-vdW-DF2, with up to 0.3 μB on an atom, and the learned potentials that proposed its structures take no spin. In rev-vdW-DF2's tests of this slab with Cl, CO and an adatom, a finer k-mesh than the energies' moved an energy of adsorption by up to 0.005 eV (0.2%), and more held layers by 0.08 eV (3.8%), where the percentages are of those energies' mean size. The moments lie in the slab's held underside, and the calculated crystal has none. They vary by a few μB a cell with the method and the k-mesh, at little cost in energy. r²SCAN+rVV10 would make the clean slab a stronger magnet, and 10 meV an atom lower than without spin, but that state isn't used.", "method": "Plane-wave PAW DFT in our DFT code. rev-vdW-DF2 made the structures and vibrations, from starts that learned potentials proposed, and r²SCAN+rVV10, optB88-vdW and RPBE are single points on those structures. optB88-vdW is close kin to rev-vdW-DF2, so their agreement shows little, and RPBE has no dispersion, so it binds large fragments too weakly. A star marks what is adsorbed. Each fragment is alone in its cell on a clean face, where a film that grows is crowded and rough. Energies are electronic, with no zero-point energy unless they say so. The slab is Ti54Si36, with its lowest 48 atoms held, in a cell of 1.44 nm² by 22.5 Å, with a dipole correction. Its k-mesh is 2×2 shifted for structures and 3×3 shifted for energies, which are extrapolated from a Gaussian smearing of 0.2 eV. Each energy had a search for lower electronic states. rev-vdW-DF2's also tested for a magnet, and the other methods have spin only where it found one. Wavenumbers are with the slab held still, so by the reduced mass the stretch of a bond to one of its atoms is too low, by up to about half where that atom is much the lighter. Reactants and products are each at their lowest found, and apart, from runs that aren't among those timed here. Atoms count as bonded within 1.22 times the sum of their covalent radii plus 0.1 Å, and hollows of different stacking aren't told apart.", "search": "The learned potential PET-MAD began 18 scans and 40 guesses with the bonds half made, and refined the lowest, which it also tried at 24 other places. Another learned potential climbed from 32 copies of the lowest tops. DFT tried 3 of the lowest paths, and a lower one may exist. Moves between sites and conformers are taken to be faster than the step. One calculator jumped between all these structures, which is the likely cause of any warning on its trajectory's energy.", "known_errors": ["Against 15 barriers of small molecules on Ru, Rh, Ir and NiAl, derived from measurements (three are those of functionals that match molecular beams, one of them RPBE), the mean absolute error was 0.41 eV (46% of the mean size) in rev-vdW-DF2, 0.50 (55%) in r²SCAN+rVV10, 0.35 (39%) in optB88-vdW and 0.16 (18%) in RPBE. On average rev-vdW-DF2 put the 7 from the gas 0.56 eV (77%) too low, the 5 splittings on the surface 0.29 eV (31%) too low and the 3 recombinations 0.28 eV (22%) too high. In rev-vdW-DF2, 29 differences between them of over 0.2 eV (0.87 on average) were 58% off, and 86% had the right sign. So rev-vdW-DF2 missed our pass mark (0.2 eV and 25%, with differences under 50% off and 85% right in sign). RPBE met it. Trends between faces are barely tested. No measured case had a halogen, a precursor or a large ligand, or was on Mo or a silicide.", "A random 162 steps were searched again on PET-MAD alone, about three times as hard and from another seed. In rev-vdW-DF2 its top was over 0.1 eV lower (about 14% of a typical barrier) in 24, and that much higher in 11. Only 10 of the lower ones were converged saddles that lead to the products, and those were at most 0.5 eV lower.", "As a test of the program alone, VASP made r²SCAN+rVV10 single points on the same structures for 1099 steps of smaller fragments without spin. Its barriers differed from our DFT code's by a mean 0.004 eV (0.6% of their mean size), and by at most 0.03."], "outcome": "The top is a saddle that was converged on DFT's forces, with a negative curvature along its mode. DFT relaxations from its two sides gave the structures before and after it. Those could stop at 0.05 eV/Å, so either may be a shelf and no true minimum.", "top_above_the_reactants_eV": {"rev-vdW-DF2": 1.97, "r²SCAN+rVV10": 2.07, "optB88-vdW": 1.94, "RPBE": 2.16, "range": "0.22 eV, 11% of their mean size (0.13 eV without RPBE)"}, "reaction_energy_eV": {"rev-vdW-DF2": -1.99, "r²SCAN+rVV10": -2.07, "optB88-vdW": -2.0, "RPBE": -1.68, "range": "0.39 eV, 20% of their mean size (0.08 eV without RPBE)", "signs": "agree"}, "rates": {"about": "By transition-state theory, at kT/h over the highest in free energy of the top and the two sides, with no tunnelling, diffusion or count of equivalent paths. Where two fragments meet, a constant is per site, and is to be multiplied by both coverages. The adsorbate's atoms vibrate harmonically on a rigid slab, with imaginary modes and those under 50 cm⁻¹ raised to that, which understates the entropy of what is loosely bound.", "°C": [200, 300, 400], "forward": {"rev-vdW-DF2_zero_point_change_to_the_top_eV": -0.1, "rev-vdW-DF2_prefactor_over_the_top_at_300_°C_per_s": "1.8e+13", "log10_rate_constant_per_s": {"rev-vdW-DF2": [-6.7, -3.1, -0.6], "r²SCAN+rVV10": [-7.8, -4.1, -1.4], "optB88-vdW": [-6.4, -2.9, -0.4], "RPBE": [-8.8, -4.9, -2.1], "range": [2.4, 2.0, 1.7], "range_without_RPBE": [1.4, 1.2, 1.0]}}, "backward": {"rev-vdW-DF2_zero_point_change_to_the_top_eV": -0.02, "rev-vdW-DF2_prefactor_over_the_top_at_300_°C_per_s": "9.0e+12", "log10_rate_constant_per_s": {"rev-vdW-DF2": [-29.0, -21.7, -16.5], "r²SCAN+rVV10": [-31.0, -23.3, -17.8], "optB88-vdW": [-28.8, -21.5, -16.4], "RPBE": [-27.8, -20.7, -15.7], "range": [3.2, 2.6, 2.1], "range_without_RPBE": [2.2, 1.8, 1.4]}}}, "in_rev-vdW-DF2": {"apart": {"CHC*": "C to 3 Ti; C to 1 Si and 2 Ti", "CH*": "C to 1 Si and 3 Ti", "C*": "C to 6 Ti"}, "along_the_path": {"before": {"eV_against_the_top_on_the_structures_mesh": -1.95, "parting_C1–C2_Å": 1.41, "bonded": "C to 3 Ti; C to 1 Si and 2 Ti"}, "top": {"eV_against_the_top_on_the_structures_mesh": 0.0, "parting_C1–C2_Å": 2.2, "bonded": "C to 1 Si and 3 Ti; C to 1 Si and 2 Ti"}, "after": {"eV_against_the_top_on_the_structures_mesh": -3.46, "parting_C1–C2_Å": 2.9, "bonded": "C to 6 Ti; C to 1 Si and 2 Ti"}}, "at_the_top": {"bonds_to_the_slab_Å": {"C1–Si(s)": [1.92], "C1–Ti(s)": [1.96, 2.0, 2.15], "C2–Si(s)": [1.9], "C2–Ti(s)": [2.07, 2.09]}, "own_bonds_Å": {"C2–H3": 1.1}, "bader_charge_e": -2.9, "bader_charges_e": {"C1": -1.7, "C2": -1.28, "H3": 0.07}, "work_function_eV": {"clean": 4.54, "with_it": 4.49}, "d_band_centre_of_the_bonded_atoms_when_clean_eV": 0.95, "moment_of_the_cell_μB": {"clean": 2.07, "with_it": 1.89}, "largest_move_of_a_slab_atom_Å": 0.62, "wavenumbers_cm-1": "209i 242 307 439 528 597 691 705 3042", "structure_Å": "C1 0.00 0.00 0.24; C2 -1.39 -1.46 1.13; H3 -1.22 -1.53 2.21; Ti(s) 0.01 -2.08 -0.29; Ti(s) -1.97 0.16 -0.03; Ti(s) 1.92 0.13 -0.13; Si(s) -0.03 1.91 0.06; Si(s) -2.62 -2.29 -0.06"}}, "doubts": ["Some of these results are doubtful; see the notes after them."], "notes_on_the_results": {"doubts": ["CHC* has no spin in r²SCAN+rVV10, which would make the slab a stronger magnet. Its energy includes rev-vdW-DF2's change with spin less the clean slab's, of -0.01 eV.", "CHC* had the program's warning on its electronic state: unconfirmed state.", "CH* has no spin in r²SCAN+rVV10, which would make the slab a stronger magnet. Its energy includes rev-vdW-DF2's change with spin less the clean slab's, of -0.02 eV.", "CH* had the program's warning on its electronic state: unconfirmed state.", "C* has no spin in r²SCAN+rVV10, which would make the slab a stronger magnet. Its energy includes rev-vdW-DF2's change with spin less the clean slab's, of 0.00 eV.", "C* had the program's warning on its electronic state: unconfirmed state.", "C* has an atom of C sunk below the slab's outer ones, and lies 2.29 eV in rev-vdW-DF2 under its lowest pose without that. Sites under a face weren't sought, so another face's or fragment's may have been missed.", "The top has no spin in r²SCAN+rVV10, which would make the slab a stronger magnet. Its energy includes rev-vdW-DF2's change with spin less the clean slab's, of -0.01 eV.", "The top had the program's warning on its electronic state: unconfirmed state."]}, "run_times": ["a search for a fragment's poses with the learned potential PET-MAD (93 atoms): 203 s on 16 vCPUs (AMD EPYC).", "a search for a step's saddles with the learned potential PET-MAD (93 atoms): 946 s on 16 vCPUs (AMD EPYC).", "rev-vdW-DF2 search for a saddle and its ends in our DFT code, with the learned potential PET-MAD choosing the steps, 2 runs (93 atoms): 2,602 to 6,970 s each on 16 vCPUs (AMD EPYC, Intel Xeon).", "rev-vdW-DF2 relaxation of a slab in our DFT code (90 atoms): 360 s on 16 vCPUs (AMD EPYC).", "rev-vdW-DF2 single point on a slab in our DFT code, with a search for lower electronic states, 5 runs (90 to 93 atoms): 60 to 2,087 s each on 16 vCPUs (AMD EPYC, Intel Xeon).", "r²SCAN+rVV10 single point on a slab in our DFT code, with a search for lower electronic states, 2 runs (90 to 93 atoms): 187 to 191 s each on 16 vCPUs (AMD EPYC).", "optB88-vdW single point on a slab in our DFT code, with a search for lower electronic states, 2 runs (90 to 93 atoms): 1,603 to 1,605 s each on 16 vCPUs (Intel Xeon).", "RPBE single point on a slab in our DFT code, with a search for lower electronic states, 2 runs (90 to 93 atoms): 799 to 2,499 s each on 16 vCPUs (AMD EPYC, Intel Xeon).", "searches for saddles and their ends with a learned potential, and not DFT (93 atoms): 31 s on one shared H100.", "rev-vdW-DF2 force constants of an adsorbate by finite differences in our DFT code (93 atoms): 655 s on 16 vCPUs (AMD EPYC)."]}